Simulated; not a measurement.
{"formula": "MgRhSn", "space_group": "F-43m", "property": "plasma frequency and Fermi velocity", "method": {"name": "r²SCAN", "program": "The DFT code and BoltzTraP2 26.3.1", "known_error": "In our tests on 28 metals, its plasma frequencies missed the measured ones by 13% in the median and were mostly too high, most of all in the magnets Fe and FeSn, at 1.7 and 2.6 times the measured."}, "notes": ["BoltzTraP2 interpolated the bands from 120 irreducible k-points. The sums over the Fermi surface are at 300 K, without spin–orbit coupling. The plasma frequency is Drude's, unscreened. All electrons are taken to have one mean free path λ, which isn't calculated. Correlations that make electrons heavier are left out."], "caution": "The crystal's structure or ground state is in some doubt; see the notes after the results.", "values": {"plasma_frequency_eV": 6.93, "rms_fermi_velocity_1e5_m_per_s": 8.24, "resistivity_times_mean_free_path_1e-16_ohm_m2": 8.96}, "structure": {"cell": {"a": 6.218}, "sites": [["Mg", "4a", 0, 0, 0], ["Rh", "4c", 0.25, 0.25, 0.25], ["Sn", "4b", 0.5, 0.5, 0.5]], "relaxed_in": "r²SCAN", "starting_structure": "a calculated one from the Alexandria database"}, "ground_state": {"method": "r²SCAN", "program": "dft", "energy_above_hull_meV_per_atom": 46, "magnetic_order": "none"}, "notes_on_the_results": {"notes": ["On their own k-mesh, these sums have 0.54 states per eV and atom at the Fermi level.", "The remaining notes are on the crystal's structure and ground state.", "Another structure of this formula, one from Alexandria in space group P4/nmm, lies 35 meV per atom below the crystal."]}, "run_times": {"this_property": ["r²SCAN single point with band energies, 3 runs (3 atoms, 9×9×9 k-mesh): from 3 s (bands at 56 k-points) to 11 s (bands at 120 k-points) on 4 vCPUs, summing to 22 s.", "BoltzTraP2, band interpolation and Boltzmann transport, 2 runs (3 atoms, 3 bands): 9 s (56 irreducible k-points) and 9 s (120 irreducible k-points) on 4 vCPUs (Intel Xeon).", "Together these used 2.7 vCPU-minutes."]}}